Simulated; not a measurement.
{"formula": "ZnIn2Se3S", "space_group": "P1", "property": "Raman spectrum", "method": {"name": "harmonic modes at Γ, from force constants by displacements in r²SCAN+rVV10, and Born charges and Raman tensors by perturbation theory in r²SCAN, with Placzek's formula for a powder's areas at 532 nm and 300 K, off resonance", "program": "The DFT code, with our own scripts for the modes, their symmetries and their areas", "known_error": "In our tests on 40 insulators, half of 110 measured Raman lines were met within 1.4%, and nine in ten within 7%; the line of largest area was the one that is measured strongest in 8 of 10 crystals (whose spectra we took from memory), and no efficiency was set against a measured one."}, "notes": ["Strongest means of largest area. Widths aren't calculated, and a narrow line may stand taller.", "Only a few kinds of bond are examined in naming a mode's motion, so it may also stretch others.", "Stability away from Γ wasn't calculated.", "The remaining notes are on the crystal's structure and ground state.", "The gap in r²SCAN+rVV10 is typically 20 to 30% too narrow, by our tests."], "caution": "Some of these results are doubtful; see the notes after them.", "values": {"lines_allowed_by_symmetry": 18, "strongest_line_cm-1": 152, "strongest_line_percent_of_area": 45, "strongest_line_efficiency_1e-9_per_cm_per_sr": 3200, "total_efficiency_1e-9_per_cm_per_sr": 7100, "lines": [{"frequency_cm-1": 69, "symmetry": "A", "area_percent_of_strongest": 3, "kinetic_energy_and_motion": "In 48%, Se 38%"}, {"frequency_cm-1": 71, "symmetry": "A", "area_percent_of_strongest": 3, "kinetic_energy_and_motion": "In 53%, Se 33%"}, {"frequency_cm-1": 79, "symmetry": "A", "area_percent_of_strongest": 6, "kinetic_energy_and_motion": "In 38%, Zn 31%, Se 27%"}, {"frequency_cm-1": 87, "symmetry": "A", "area_percent_of_strongest": 9, "kinetic_energy_and_motion": "Se 48%, In 28%, Zn 24%"}, {"frequency_cm-1": 94, "symmetry": "A", "area_percent_of_strongest": 9, "kinetic_energy_and_motion": "Se 34%, In 31%, Zn 27%"}, {"frequency_cm-1": 107, "symmetry": "A", "area_percent_of_strongest": 23, "kinetic_energy_and_motion": "In 49%, Se 37%"}, {"frequency_cm-1": 152, "symmetry": "A", "area_percent_of_strongest": 100, "kinetic_energy_and_motion": "Se 65%, S 19%"}, {"frequency_cm-1": 186, "symmetry": "A", "area_percent_of_strongest": 8, "kinetic_energy_and_motion": "Zn 55%, Se 39%; stretches Zn–Se"}, {"frequency_cm-1": 188, "symmetry": "A", "area_percent_of_strongest": 26, "kinetic_energy_and_motion": "Se 82%"}, {"frequency_cm-1": 198, "symmetry": "A", "area_percent_of_strongest": 6, "kinetic_energy_and_motion": "Se 57%, In 26%, Zn 15%"}, {"frequency_cm-1": 201, "symmetry": "A", "area_percent_of_strongest": 2, "kinetic_energy_and_motion": "Se 73%, In 24%"}, {"frequency_cm-1": 205, "symmetry": "A", "area_percent_of_strongest": 2, "kinetic_energy_and_motion": "Se 48%, In 29%, Zn 23%"}, {"frequency_cm-1": 206, "symmetry": "A", "area_percent_of_strongest": 3, "kinetic_energy_and_motion": "Se 64%, In 22%"}, {"frequency_cm-1": 212, "symmetry": "A", "area_percent_of_strongest": 2, "kinetic_energy_and_motion": "Se 58%, In 40%"}, {"frequency_cm-1": 218, "symmetry": "A", "area_percent_of_strongest": 1, "kinetic_energy_and_motion": "Se 65%, In 32%"}, {"frequency_cm-1": 238, "symmetry": "A", "area_percent_of_strongest": 7, "kinetic_energy_and_motion": "S 54%, Zn 22%, In 19%"}, {"frequency_cm-1": 298, "symmetry": "A", "area_percent_of_strongest": 7, "kinetic_energy_and_motion": "S 84%; stretches Zn–S"}, {"frequency_cm-1": 306, "symmetry": "A", "area_percent_of_strongest": 2, "kinetic_energy_and_motion": "S 88%"}], "optical_modes_by_where_symmetry_allows_them": {"Raman and infrared": "18A"}, "mean_electronic_permittivity": 6.55}, "structure": {"cell": {"a": 5.64, "b": 5.649, "c": 6.952, "alpha": 66.15, "beta": 66.18, "gamma": 89.61}, "sites": [["Zn", "1a", 0, 0, 0], ["In", "1a", 0.5071, 0.4895, 0.0034], ["In", "1a", 0.756, 0.2444, 0.5091], ["Se", "1a", 0.1366, 0.0735, 0.2685], ["Se", "1a", 0.3513, 0.8616, 0.7384], ["Se", "1a", 0.6067, 0.6475, 0.2692], ["S", "1a", 0.9011, 0.3707, 0.7541]], "relaxed_in": "r²SCAN+rVV10", "starting_structure": "a calculated one from the Open Quantum Materials Database"}, "ground_state": {"method": "r²SCAN+rVV10", "program": "dft", "energy_above_hull_meV_per_atom": 10, "magnetic_order": "none"}, "notes_on_the_results": {"notes": ["In the vibration at 152 cm⁻¹, with the largest move of an atom taken as 0.1 Å, the first-order changes of length include +0.03 to +0.06 Å for Zn–Se (2.46 to 2.47 Å long) and +0.02 to +0.04 Å for In–Se (2.59 to 2.60 Å long).", "For the three strongest lines, the sites with at least 15% of the kinetic energy are: Se2 (25%), Se3 (20%), S (19%) and Se1 (19%) in the A line at 152 cm⁻¹; Se2 (40%), Se3 (21%) and Se1 (20%) in the A line at 188 cm⁻¹; In2 (42%), Se1 (19%) and Se3 (18%) in the A line at 107 cm⁻¹. An element's sites are numbered in the structure's order.", "With a least direct gap of only 1.56 eV in r²SCAN+rVV10, the Raman strengths are rough, and in our test a gap of 1.2 eV gave ZnO the wrong strongest line. They grow fast as a gap narrows, so any error in the gap shows in them, and a laser of 2.33 eV that is near the real gap, or above it, gives other strengths, by resonance.", "Polar modes are given at their transverse frequencies, with only the Raman area that is scattered within about 15 cm⁻¹ of those. Their longitudinal and oblique waves scatter at other frequencies, up to 327 cm⁻¹, and are left out of the lines, the total and the shares."]}, "run_times": {"this_property": ["r²SCAN+rVV10 finite-difference Γ-point phonons with their ground state (7 atoms, 96 k-points): 2.3 min on 16 vCPUs (AMD EPYC).", "r²SCAN DFPT permittivity and Born charges with their ground state (7 atoms, 96 k-points, 294-point k-mesh for the density and further k-points of its own for the field's response): 84 s on 16 vCPUs (AMD EPYC).", "r²SCAN DFPT Raman tensors and χ⁽²⁾ with their ground state (7 atoms, 4×4×4 k-mesh, 384-point k-mesh for the density and further k-points of its own for the field's response): 11 min on 16 vCPUs (AMD EPYC).", "Together these used 4.0 vCPU-hours."]}}